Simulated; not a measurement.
{"formula": "MgSe2", "space_group": "Pa-3", "property": "point defect", "of": {"defect": "interstitial H"}, "method": {"name": "r²SCAN supercell at one k-point, searched from several starting structures in PBEsol, corrected for its size, and set against HSE06's band edges", "program": "VASP 6.6.1, with our DFT code for the band edges and the permittivity, and pydefect 0.10.1 for the correction"}, "notes": ["Charges from +1 to −1 were calculated, in a supercell of 48 atoms whose images lie 11.2 Å apart. There, at one mean-value k-point, away from Γ, VASP relaxed eleven defect structures with PBEsol, and then, with r²SCAN, the best at each charge that the defect held. A relaxation stops, often at its first step in the second functional, once it is predicted to gain under 4 meV more in the first or 8 meV in the second, and that gain is counted. One that runs out of steps may have up to 50 meV left. The size correction (after Kumagai and Oba) uses a static permittivity of 10.1.", "H₂ is taken as no richer than at 1000 K and 1 bar, and all else is at 0 K.", "The remaining notes are on the crystal's structure and ground state.", "The gap in r²SCAN is typically 20 to 30% too narrow, by our tests."], "caution": "Some of these results are doubtful; see the notes after them.", "values": {"host_band_gap_eV": 2.64, "stable_charges": [1, -1], "further_charges_may_be_stable": true, "transition_levels": [{"charges": "+1/-1", "above_valence_band_eV": 1.09, "below_conduction_band_eV": 1.55}], "formation_energy_with_fermi_level_at_valence_band_top_eV": {"+1": 0.89, "0": 2.08, "-1": 3.07}, "formation_energy_with_fermi_level_in_mid_gap_eV": 1.75, "growth_for_these_energies": {"favours_the_defect": "most", "chemical_potentials_from_elements_at_0_K_eV": {"H": -0.71}, "in_equilibrium_with": ["H₂ gas at 1000 K and 1 bar"]}, "capture_of_a_carrier": {"charge_before": 1, "captures": "electron", "zero_phonon_line_eV": 1.45, "relaxation_energy_eV": 1.15, "mean_phonon_energy_meV": null, "huang_rhys_factor": null, "classical_barrier_to_nonradiative_capture_eV": null, "emission_peak_if_radiative_eV": null, "emission_width_at_300_K_eV": null}}, "structure": {"cell": {"a": 6.473}, "sites": [["Mg", "4a", 0, 0, 0], ["Se", "8c", 0.394, 0.394, 0.394]], "relaxed_in": "r²SCAN", "starting_structure": "a calculated one from the Materials Project"}, "ground_state": {"method": "r²SCAN", "program": "our DFT code", "energy_above_hull_meV_per_atom": 0, "magnetic_order": "none"}, "notes_on_the_results": {"notes": ["Aligned by the mean electrostatic potential, HSE06's valence-band top lies 0.34 eV below r²SCAN's, and its conduction-band bottom 0.23 eV above r²SCAN's, whose gap is 2.07 eV with the supercell's settings. Unless it is said below, a deep level stays put while those edges move, so its depth changes by that edge's shift.", "The level (+1/−1) takes more than one electron at once, but there the charge 0 lies 0.10 eV higher, so near that a negative U isn't shown.", "At a charge of +1, it has 1 Se at 1.51 Å. At a charge of −1, it has 1 Se at 1.52 Å.", "At a charge of +1 the defect can capture an electron from the conduction-band bottom, which frees 1.45 eV. The atoms then rearrange, by 5.6 amu^½ Å in mass-weighted distance, and give 1.15 eV to phonons, so the emission peaks at 0.30 eV. Of that relaxation, 0.09 eV is the correction for the cell's size, mostly for the ions' polarisation beyond it. The motion and its forces are only those within the cell. An atom moves by 1.5 Å or more, so that distance is too long if a like site lies nearer. By the forces that set off that motion, the phonons' mean energy is 18 meV, and so the Huang–Rhys factor is 64. That makes the band 0.34 eV wide at half its height in the cold, and 0.58 eV at 300 K. The two states' parabolas cross 0.02 eV up, which is the classical barrier to capture without light. Any error in HSE06's gap passes into these energies. This capture is at the level (+1/0), 1.19 eV above the valence-band top and 1.45 eV below the conduction-band bottom. That isn't among the levels above, since the state at a charge of 0 misses being stable by 0.10 eV where it comes nearest. In that state, with one unpaired electron and 61% of the atoms' spin on one Se, it has 1 Se at 1.52 Å. One pair of parabolas doesn't describe so long a move, so the phonons' energy, the Huang–Rhys factor and the barrier can't be trusted. By these energies so much of what the capture frees goes to phonons that it would hardly give light, so its peak and width are only for information. The electron is taken from its band's edge, though by this method it first traps itself in this crystal, by 0.68 eV, which would lower the zero-phonon line by as much. In our tests in GaN, this method's emission peaks were 0.15 to 0.9 eV too low.", "H is bonded at −1 as it is at +1, so it isn't a hydride there, and the two electrons are on the host.", "Only the nearest neighbours are listed, so longer bonds may be left out. HSE06 often makes so wide a gap too narrow, by a few tenths of an eV or, in the widest, by over 2 eV, so levels may lie further from one edge or both than is given, and one just inside the true gap may be missed. The edges' error also passes into the formation energies of charged states, and of those with a shallow or localised carrier."], "on_the_method": {"known_error": "This sort of defect wasn't checked systematically, but donors' levels deeper than 0.1 eV were 0.4 eV from measured ones on average, and anion vacancies' 0.6 eV; formation energies were 0.5 eV off for Schottky and Frenkel pairs, nearly all in halides, and a like calculation of neutral oxygen vacancies was 0.8 eV off."}}, "run_times": {"this_property": ["Our DFT code, r²SCAN single point (12 atoms, 32 k-points): 5 s on 4 vCPUs (AMD EPYC).", "Our DFT code, HSE06 single point with band energies (12 atoms, 32 k-points, bands at 2 k-points): 33 s on 16 vCPUs (AMD EPYC).", "Our DFT code, r²SCAN single point with band energies (12 atoms, 5×5×5 k-mesh, bands at 4 k-points): 9 s on 4 vCPUs (AMD EPYC).", "Our DFT code, r²SCAN DFPT Γ-point phonons, permittivity and Born charges with their ground state (12 atoms, 54 k-points, further k-points of its own for the field's response): 22 s on 16 vCPUs (AMD EPYC).", "pydefect, finite-size charge corrections, 12 runs: 2 to 4 s each on 4 vCPUs (AMD EPYC), summing to 29 s.", "Its runs, timed or not, include those on the perfect crystal, and any on an element, but not those behind its hull of competing phases."]}}